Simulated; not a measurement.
{"formula": "Ca2MgSb2", "space_group": "Cmc2_1", "property": "surface energy and band edges", "of": {"face": "(0 0 1)", "terminations": ["half a plane of Ca, with Ca at 1.32 Å and Sb at 1.60 Å beneath it as cut", "half a plane of Ca, with Mg at 1.23 Å beneath it as cut"]}, "method": {"name": "r²SCAN+rVV10 on a slab", "program": "dft"}, "notes": ["The cut leaves half of one plane on each side, and a face that ends in a whole plane can have very different values.", "The slab's two sides differ, so its energy and stress are their means, and any pair of numbers is in the order of the terminations.", "The slab is bare and stoichiometric. A learned potential (PET-OMat) chose its cut.", "The values leave out spin–orbit coupling.", "The remaining notes are on the crystal's structure and ground state.", "Without spin–orbit coupling, a narrow gap in r²SCAN+rVV10 of a compound of Sb, Te, Hg or Tl can be too wide as well as too narrow.", "With spin–orbit coupling a gap in r²SCAN+rVV10 is usually too narrow, so it needn't be nearer the real one than the gap without."], "caution": "Some of these results are doubtful; see the notes after them.", "structure": {"cell": {"a": 4.631, "b": 17.309, "c": 7.39}, "sites": [["Ca", "4a", 0, 0.0254, 0], ["Ca", "4a", 0, 0.1987, 0.3209], ["Mg", "4a", 0, 0.4013, 0.1663], ["Sb", "4a", 0, 0.177, 0.767], ["Sb", "4a", 0, 0.4349, 0.7834]], "relaxed_in": "r²SCAN+rVV10", "starting_structure": "a calculated one from the Open Quantum Materials Database", "slab": {"atoms": 60, "thickness_A": 22.2, "surface_cell": {"a": 8.96, "b": 9.26, "gamma": 75.0}}}, "values": {"mean_surface_energy_J_per_m2": null, "ionisation_energy_eV": null, "electron_affinity_eV": null}, "ground_state": {"method": "r²SCAN+rVV10", "program": "dft", "energy_above_hull_meV_per_atom": 0, "magnetic_order": "none"}, "notes_on_the_results": {"notes": ["As cut, the slab has an electric field inside, from a polar cut or from charge that passes between its sides, and it wasn't relaxed. Another termination of this face needn't have one. Such a field tilts a slab's levels, and makes its energy depend on its thickness. So its figures are unreliable, and none is given as a value.", "The cut breaks 8.7 Ca–Sb (3.14 to 3.32 Å) and 2.5 Mg–Sb (2.89 Å) bonds per nm², besides 5.0 Ca–Mg (3.39 to 3.61 Å) and 3.7 Ca–Ca (3.80 to 3.82 Å) contacts, for the two new faces together."], "on_the_method": {"known_error": "None applies, since it gives no value."}}, "run_times": {"this_property": ["The learned potential PET-OMat, first guess at the structure, which DFT may not use (10 atoms): 7 s on 4 vCPUs (Intel Xeon).", "The learned potential PET-OMat, screening and relaxations of candidate slabs, 4 runs (at most 128 atoms): from 46 s (1 face) to 7.2 min (13 faces) on 16 vCPUs (AMD EPYC), summing to 12 min.", "r²SCAN+rVV10 single point, 17 runs: from 10 s (20 atoms, 28 k-points, cell with vacuum) to 3.7 min (60 atoms, 42 k-points, cell with vacuum) on 16 vCPUs (AMD EPYC), summing to 18 min.", "r²SCAN+rVV10 single point, 6 runs: from 22 s (20 atoms, 12 k-points, cell with vacuum) to 32 s (10 atoms, 120 k-points) on 4 vCPUs (AMD EPYC), summing to 2.6 min.", "r²SCAN+rVV10 relaxation in a fixed cell, 6 runs (cell with vacuum): from 15 s (20 atoms, 15 k-points, 4 steps) to 74 s (80 atoms, 6 k-points, 6 steps) on 16 vCPUs (AMD EPYC), summing to 3.9 min.", "r²SCAN+rVV10 single point with band energies, 3 runs (cell with vacuum): from 53 s (30 atoms, 28 k-points, bands at 22 k-points) to 4.0 min (80 atoms, 8 k-points, bands at 14 k-points) on 16 vCPUs (AMD EPYC), summing to 5.8 min.", "r²SCAN+rVV10 single point with band energies, 2 runs (10 atoms, bands at 1 k-point): 13 s (48 k-points) and 16 s (80 k-points) on 4 vCPUs (AMD EPYC).", "HSE06 single point with band energies (10 atoms, 48 k-points, bands at 2 k-points): 37 s on 16 vCPUs (AMD EPYC).", "HSE06 single point, 3 runs (cell with vacuum): from 40 s (20 atoms, 12 k-points) to 2.3 min (50 atoms, 3 k-points) on 16 vCPUs (AMD EPYC), summing to 3.8 min.", "Together these used 12 vCPU-hours.", "These runs were for 6 cuts of its faces together."]}}